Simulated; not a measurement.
{"series": "Be on Bi's site in different crystals", "what_changes": "the host, in order of its band gap", "about": "These values are gathered from the members' own records, and the series may have further members that aren't given here. A pair of members is compared in the methods that have both. The methods disagree on it if two put it in opposite orders, each by more than any stated margin, and it's otherwise too close to tell if one is within that margin. Signs are counted likewise. A percentage is null where the mean size is within the margin. Agreement between methods doesn't show that they're right.", "quantities": [{"quantity": "the donor level, at which it stops being positive, in eV below the conduction-band bottom", "methods_and_checks": ["Each member is one guest atom in a supercell at one k-point, corrected for the cell's size, and usually by a larger cell in r²SCAN, which in narrow gaps has four. With VASP its structures were searched for in PBEsol and relaxed in r²SCAN, with rVV10 where that is named. The hybrids HSE06 and DD-RSH-CAM, in our DFT code, start mainly from those and from each other's, and r²SCAN's levels are set against HSE06's band edges, so the three aren't independent. Spin–orbit coupling is left out. Where an element has several sites, members may be on different ones. A value that isn't settled is left out, and the members' own records have further doubts. On 104 measured levels r²SCAN was 14% of the gap off on average, which passed our mark. It missed on 3d metals on a site and in Ge. On 105 measured levels HSE06 was 13% of the gap off on average, which passed our mark. It missed on 3d metals on a site, on interstitials and in Ge. On 98 measured levels DD-RSH-CAM was 16% of the gap off on average, which passed our mark. It missed on 3d metals on a site, on interstitials, in Ge, on single acceptors, on interstitial hydrogen and on 3d metals. The tests of the method as it's run here weren't blind: the calculation, and our rules for which values count, were refined after results on those cases had been seen, though nothing was fitted to them. In earlier blind tests against measurement, all three passed our mark on hydrogen and missed it on single donors, and r²SCAN passed it on 3d metals and missed it on single acceptors. A level in the gap is never negative, so the tally of signs says nothing here."], "members": [{"member": "BiSbTe3 (P2/m)", "note": "None was found in each method."}, {"member": "Bi2Se3 (R-3m)", "note": "It is (+1/−1) in HSE06 and DD-RSH-CAM. None was found in r²SCAN+rVV10.", "HSE06": 0.7, "DD-RSH-CAM": 0.71}, {"member": "Bi2Te3 (R-3m)", "note": "None was found in each method."}, {"member": "SrBi2Ta2O9 (Cmc2_1)", "note": "It is (+3/−1) in r²SCAN and HSE06. It is (+2/−1) in DD-RSH-CAM.", "r²SCAN": 2.67, "HSE06": 2.56, "DD-RSH-CAM": 2.75}], "agreement": {"margin": 0.05, "all methods": {"on_each_member's_sign": {"agree": 2, "disagree": 0}, "on_each_pair's_order": {"agree": 1, "disagree": 0}}, "DD-RSH-CAM against HSE06": {"on_each_member's_sign": {"agree": 2, "disagree": 0}, "on_each_pair's_order": {"agree": 1, "disagree": 0}, "mean_difference": 0.1, "mean_absolute_difference_as_percent_of_the_mean_size": 6.1, "mean_absolute_difference_in_changes_between_members_as_percent_of_their_mean_size": 9.7}}}, {"quantity": "the acceptor level, at which it turns negative, in eV above the valence-band top", "methods_and_checks": ["Each member is one guest atom in a supercell at one k-point, corrected for the cell's size, and usually by a larger cell in r²SCAN, which in narrow gaps has four. With VASP its structures were searched for in PBEsol and relaxed in r²SCAN, with rVV10 where that is named. The hybrids HSE06 and DD-RSH-CAM, in our DFT code, start mainly from those and from each other's, and r²SCAN's levels are set against HSE06's band edges, so the three aren't independent. Spin–orbit coupling is left out. Where an element has several sites, members may be on different ones. A value that isn't settled is left out, and the members' own records have further doubts. On 104 measured levels r²SCAN was 14% of the gap off on average, which passed our mark. It missed on 3d metals on a site and in Ge. On 105 measured levels HSE06 was 13% of the gap off on average, which passed our mark. It missed on 3d metals on a site, on interstitials and in Ge. On 98 measured levels DD-RSH-CAM was 16% of the gap off on average, which passed our mark. It missed on 3d metals on a site, on interstitials, in Ge, on single acceptors, on interstitial hydrogen and on 3d metals. The tests of the method as it's run here weren't blind: the calculation, and our rules for which values count, were refined after results on those cases had been seen, though nothing was fitted to them. In earlier blind tests against measurement, all three passed our mark on hydrogen and missed it on single donors, and r²SCAN passed it on 3d metals and missed it on single acceptors. A level in the gap is never negative, so the tally of signs says nothing here."], "members": [{"member": "BiSbTe3 (P2/m)", "note": "A hydrogen-like model gives it in each method.", "r²SCAN+rVV10": 0.0, "HSE06": 0.0, "DD-RSH-CAM": 0.0}, {"member": "Bi2Se3 (R-3m)", "note": "It is (+1/−1) in HSE06 and DD-RSH-CAM. A hydrogen-like model gives it in r²SCAN+rVV10.", "r²SCAN+rVV10": 0.0, "HSE06": 0.14, "DD-RSH-CAM": 0.04}, {"member": "Bi2Te3 (R-3m)", "note": "A hydrogen-like model gives it in each method.", "r²SCAN+rVV10": 0.0, "HSE06": 0.0, "DD-RSH-CAM": 0.0}, {"member": "SrBi2Ta2O9 (Cmc2_1)", "note": "It is (+3/−1) in r²SCAN and HSE06. It is (+2/−1) in DD-RSH-CAM.", "r²SCAN": 1.1, "HSE06": 1.2, "DD-RSH-CAM": 1.69}], "agreement": {"margin": 0.05, "all methods": {"on_each_member's_sign": {"agree": 1, "disagree": 0, "too_close_to_tell": 3}, "on_each_pair's_order": {"agree": 3, "disagree": 0, "too_close_to_tell": 3}}, "DD-RSH-CAM against HSE06": {"on_each_member's_sign": {"agree": 1, "disagree": 0, "too_close_to_tell": 3}, "on_each_pair's_order": {"agree": 3, "disagree": 0, "too_close_to_tell": 3}, "mean_difference": 0.0975, "mean_absolute_difference_as_percent_of_the_mean_size": 44.0, "mean_absolute_difference_in_changes_between_members_as_percent_of_their_mean_size": 47.3}, "r²SCAN+rVV10 against HSE06": {"on_each_member's_sign": {"agree": 0, "disagree": 0, "too_close_to_tell": 3}, "on_each_pair's_order": {"agree": 0, "disagree": 0, "too_close_to_tell": 3}, "mean_difference": -0.0467, "mean_absolute_difference_as_percent_of_the_mean_size": null, "mean_absolute_difference_in_changes_between_members_as_percent_of_their_mean_size": 100.0}}}, {"quantity": "formation energy from the elements at 0 K, with the Fermi level in mid-gap, in eV", "methods_and_checks": ["The guest comes from its element at 0 K, and any atom that it replaces returns to its own, so no compound limits their chemical potentials. The Fermi level is in the middle of HSE06's gap, and each method has its own lowest charge there. The elements have r²SCAN's structures and magnetic orders in each method, but for weak moments and moves worth under 0.05 eV, and any change that r²SCAN found in a larger supercell is added in each. Unless it's noted otherwise, the r²SCAN and rev-vdW-DF2 values are VASP's, shifted by our DFT code's difference from it on single points in r²SCAN. The HSE06 value comes from the same code and supercells as its levels, with no dispersion forces. The rev-vdW-DF2 value comes from single points in VASP on r²SCAN's structures and spins, at each charge within 0.5 eV of the lowest in r²SCAN. HSE06's and rev-vdW-DF2's formation energies haven't been checked against measurements."], "members": [{"member": "BiSbTe3 (P2/m)", "r²SCAN+rVV10": 0.42, "HSE06": 0.3, "rev-vdW-DF2": 0.51}, {"member": "Bi2Se3 (R-3m)", "r²SCAN+rVV10": 0.2, "HSE06": 0.08, "rev-vdW-DF2": 0.31}, {"member": "Bi2Te3 (R-3m)", "r²SCAN+rVV10": 0.61, "HSE06": 0.5, "rev-vdW-DF2": 0.74}, {"member": "SrBi2Ta2O9 (Cmc2_1)", "r²SCAN": -1.05, "HSE06": -1.38, "rev-vdW-DF2": -0.79}], "agreement": {"margin": 0.1, "all methods": {"on_each_member's_sign": {"agree": 3, "disagree": 0, "too_close_to_tell": 1}, "on_each_pair's_order": {"agree": 6, "disagree": 0}}, "rev-vdW-DF2 against HSE06": {"on_each_member's_sign": {"agree": 3, "disagree": 0, "too_close_to_tell": 1}, "on_each_pair's_order": {"agree": 6, "disagree": 0}, "mean_difference": 0.317, "mean_absolute_difference_as_percent_of_the_mean_size": 56.2, "mean_absolute_difference_in_changes_between_members_as_percent_of_their_mean_size": 19.6}, "r²SCAN+rVV10 against HSE06": {"on_each_member's_sign": {"agree": 2, "disagree": 0, "too_close_to_tell": 1}, "on_each_pair's_order": {"agree": 3, "disagree": 0}, "mean_difference": 0.117, "mean_absolute_difference_as_percent_of_the_mean_size": 39.8, "mean_absolute_difference_in_changes_between_members_as_percent_of_their_mean_size": 2.4}}}]}